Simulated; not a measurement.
{"formula": "LiAlCr4S8", "space_group": "F-43m", "property": "orbital make-up of the electronic states", "method": {"name": "r²SCAN, with Löwdin's projections of the states", "program": "our DFT code", "known_error": "In our tests on 61 crystals, our DFT code and VASP agreed within 0.05 eV on a centre and 1 point on a share nine times in ten, but another choice of orbitals often changes a share by 10 to 60% of itself, and typically moves a centre by 0.1 eV, or by 0.3 for an early metal's d and 0.7 for a metal's p."}, "notes": ["Our DFT code projects the states on free atoms' orbitals, made orthogonal by Löwdin's method, and our own script averages over energy, so counts and shares are approximate.", "A shell's centre is the mean energy of the middle 80% of its filled states, over all its element's atoms, and its marks are the means around their 10% and 90% points. Its count includes its share of the bonds, so a formally empty shell has one too.", "Energies are from the valence-band top, and states are counted down to −17 eV. A shell may have gaps between its marks, so its centre is a mean and needn't be a level. Weight in a distant band can pull a mark far out, and the centre too.", "The shares of the highest filled and the lowest empty state are means over any states that are degenerate with them. Those within 0.3 eV can differ, since a flatter band nearby can outweigh that state.", "The rest of the states lies in shells that aren't named, such as most elements' outer s, or in no orbital, as between the atoms. Most metals' empty p shells aren't projected on, so their neighbours' counts and shares take in part of that weight.", "The remaining notes are on the crystal's structure and ground state.", "r²SCAN can choose the wrong magnetic order, or give one to a crystal that really has none."], "caution": "The crystal's structure or ground state is in some doubt; see the notes after the results.", "structure": {"cell": {"a": 10.015}, "sites": [["Li", "4a", 0, 0, 0], ["Al", "4c", 0.25, 0.25, 0.25], ["Cr", "16e", 0.6285, 0.6285, 0.6285], ["S", "16e", 0.3818, 0.3818, 0.3818], ["S", "16e", 0.8638, 0.8638, 0.8638]], "relaxed_in": "r²SCAN", "starting_structure": "a calculated one, made by putting other elements into a structure from the Materials Project or the Crystallography Open Database and relaxing it with the learned potential PET-OMat"}, "values": {"filled_shells": {"Al 3p": {"electrons_per_atom": 1.5, "centre_eV": null, "lower_mark_eV": null, "upper_mark_eV": -2.1}, "Cr 3d": {"electrons_per_atom": 4.7, "centre_eV": -1.84, "lower_mark_eV": -5.0, "upper_mark_eV": -0.4}, "S 3p": {"electrons_per_atom": 4.8, "centre_eV": -2.71, "lower_mark_eV": -4.7, "upper_mark_eV": -0.7}}, "shares_within_0.3_eV_of_the_valence_band_top_percent": {"S 3p": 57, "Cr 3d": 40, "the rest": 4}, "shares_within_0.3_eV_of_the_conduction_band_bottom_percent": {"Cr 3d": 59, "S 3p": 25, "Al 3p": 4, "the rest": 13}, "shares_of_the_highest_filled_state_percent": {"Cr 3d": 52, "S 3p": 45, "the rest": 3}, "shares_of_the_lowest_empty_state_percent": {"Cr 3d": 55, "S 3p": 26, "Al 3p": 7, "the rest": 12}}, "ground_state": {"method": "r²SCAN", "program": "our DFT code", "energy_above_hull_meV_per_atom": 0, "magnetic_order": "antiferromagnetic"}, "notes_on_the_results": {"notes": ["Part of Al 3p lies far down, among the s bands, which pull its lower mark down to −13.0 eV, and can pull its centre too, which comes out at −6.99 eV, so neither is given as a value.", "The remaining notes are on the crystal's structure and ground state.", "Without a U, the gap in r²SCAN of a compound with moments on an open d shell can be several times too narrow."]}, "run_times": {"this_property": ["Our DFT code, r²SCAN single point with density of states (28 atoms, 48 k-points, 384-point k-mesh for the density of states, spin-polarised): 3.8 min on 16 vCPUs (Intel Xeon)."]}}